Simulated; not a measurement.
{"formula": "La6Bi3As2Te", "space_group": "C2/m", "property": "electric field gradients and quadrupole couplings", "method": {"name": "r²SCAN+rVV10", "program": "dft", "known_error": "In our tests on 74 crystals, 83 quadrupole couplings of various elements lay typically 10% from the measured ones, and within 25% four times in five, though small ones can be far off."}, "notes": ["The gradients are for atoms at rest. Vzz is the tensor's principal value of largest size. A coupling is the size of eQVzz/h, for the isotope's tabulated quadrupole moment Q (Stone, IAEA, INDC(NDS)-0833, 2021, and for Bi arXiv:2503.19488). A site's number counts its element's sites in the structure's order. The gradients are calculated with harder PAW data than usual, which can change the gradients at elements other than Bi by about a tenth.", "Spin–orbit coupling is left out, which can move the gradients at and beside Bi and Te. In our tests it moved some heavy elements' by next to nothing, and Bi's in Bi₂Se₃ by over half."], "caution": "Some of these results are doubtful; see the notes after them.", "structure": {"cell": {"a": 19.846, "b": 4.547, "c": 9.143, "beta": 103.24}, "sites": [["La", "4i", 0.1697, 0, 0.5995], ["La", "4i", 0.1714, 0, 0.073], ["La", "4i", 0.4929, 0, 0.2434], ["Bi", "2a", 0, 0, 0], ["Bi", "4i", 0.3369, 0, 0.6669], ["As", "4i", 0.3325, 0, 0.1662], ["Te", "2c", 0, 0, 0.5]], "relaxed_in": "r²SCAN+rVV10", "starting_structure": "a calculated one from the Alexandria database"}, "values": {"sites": {"La1": {"Vzz_1e21_V_per_m2": 2.73, "asymmetry": 0.1, "isotope": "139La", "quadrupole_coupling_size_MHz": 13.6, "highest_NQR_line_MHz": 2.91}, "La2": {"Vzz_1e21_V_per_m2": 0.71, "asymmetry": 0.65, "isotope": "139La", "quadrupole_coupling_size_MHz": 3.51, "highest_NQR_line_MHz": 0.719}, "La3": {"Vzz_1e21_V_per_m2": -2.87, "asymmetry": 0.13, "isotope": "139La", "quadrupole_coupling_size_MHz": 14.3, "highest_NQR_line_MHz": 3.06}, "Bi1": {"Vzz_1e21_V_per_m2": 6.06, "asymmetry": 0.83, "Vzz_axis": "towards a neighbouring La", "isotope": "209Bi", "quadrupole_coupling_size_MHz": 61.8, "highest_NQR_line_MHz": 9.71}, "Bi2": {"Vzz_1e21_V_per_m2": -4.18, "asymmetry": 0.32, "Vzz_axis": "at 21° to its shortest bond (to La)", "isotope": "209Bi", "quadrupole_coupling_size_MHz": 42.6, "highest_NQR_line_MHz": 7.04}, "As": {"Vzz_1e21_V_per_m2": -1.01, "asymmetry": 0.23, "isotope": "75As", "quadrupole_coupling_size_MHz": 7.58, "highest_NQR_line_MHz": 3.82}, "Te": {"Vzz_1e21_V_per_m2": -2.43, "asymmetry": 0.29}}}, "ground_state": {"method": "r²SCAN+rVV10", "program": "dft", "energy_above_hull_meV_per_atom": 26, "magnetic_order": "none"}, "notes_on_the_results": {"notes": ["At Bi1, a coarser mesh of k-points changes the gradient by 6%.", "By Löwdin's projections, Bi1's p orbital along the axis of Vzz holds 1.28 electrons, and the two across it 1.27 each on average; Bi2's p orbital along the axis of Vzz holds 1.29 electrons, and the two across it 1.29 each on average. These counts move charge from anions to cations, so they compare only between sites with like neighbours, and to about 0.03 electron. In our tests an imbalance of under 0.2 electron followed the gradient poorly.", "At La1, La2, La3, As and Te, a coarser mesh of k-points may change the gradient by up to a quarter, or by 0.04 × 10²¹ V/m² where it is small.", "Where the asymmetry is near 1, Vzz's sign and axis say little."]}, "run_times": {"this_property": ["r²SCAN+rVV10 single point with electric field gradients, 2 runs (12 atoms, 800 eV cutoff): 66 s (240 k-points) and 2.0 min (576 k-points) on 16 vCPUs (AMD EPYC).", "r²SCAN+rVV10 single point (12 atoms, 240 k-points): 32 s on 16 vCPUs (AMD EPYC).", "Together these used 58 vCPU-minutes."]}}